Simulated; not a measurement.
{"formula": "BaAl2Sb2O7", "space_group": "R32", "property": "surface energy and band edges", "of": {"face": "(0 1 -1 2)", "terminations": ["BaO, with AlO at 0.62 Å beneath it as cut", "AlO, with O at 0.58 Å beneath it as cut"]}, "method": {"name": "r²SCAN on a slab", "program": "dft"}, "notes": ["The cut breaks 6.4 Al–O (1.72 to 1.77 Å) and 6.4 Ba–O (2.79 Å) bonds per nm², for the two new faces together.", "The slab's two sides differ, so its energy and stress are their means, and any pair of numbers is in the order of the terminations.", "The slab is bare and stoichiometric. A learned potential (PET-OMat) chose its cut.", "The values leave out spin–orbit coupling.", "The remaining notes are on the crystal's structure and ground state.", "The gap in r²SCAN is typically 20 to 30% too narrow, by our tests."], "caution": "Some of these results are doubtful; see the notes after them.", "values": {"mean_surface_energy_J_per_m2": null, "ionisation_energy_eV": null, "electron_affinity_eV": null}, "structure": {"cell": {"a": 5.461, "c": 24.014}, "sites": [["Ba", "3a", 0, 0, 0], ["Al", "6c", 0, 0, 0.4286], ["Sb", "6c", 0, 0, 0.2205], ["O", "3b", 0, 0, 0.5], ["O", "18f", -0.0001, 0.5899, 0.0691]], "relaxed_in": "r²SCAN", "starting_structure": "a calculated one from the Materials Project", "slab": {"atoms": 60, "thickness_A": 22.0, "surface_cell": {"a": 5.46, "b": 8.6, "gamma": 90.0}}}, "ground_state": {"method": "r²SCAN", "program": "dft", "energy_above_hull_meV_per_atom": 2, "magnetic_order": "none"}, "notes_on_the_results": {"notes": ["As cut, the slab has an electric field inside, from a polar cut or from charge that passes between its sides, and it wasn't relaxed. Another termination of this face needn't have one. Such a field tilts a slab's levels, and makes its energy depend on its thickness. So its figures are unreliable, and none is given as a value."], "on_the_method": {"known_error": "None applies, since it gives no value."}}, "run_times": {"this_property": ["The learned potential PET-OMat, first guess at the structure, which DFT may not use (12 atoms): 8 s on 4 vCPUs (AMD EPYC).", "The learned potential PET-OMat, screening and relaxations of candidate slabs, 3 runs (at most 128 atoms): from 2.5 min (1 face) to 14 min (13 faces) on 16 vCPUs, summing to 20 min.", "r²SCAN relaxation in a fixed cell (48 atoms, 6 k-points, cell with vacuum, 6 steps): 2.2 min on 4 vCPUs (Intel Xeon 6975P-C).", "r²SCAN relaxation in a fixed cell, 4 runs (cell with vacuum): from 30 s (36 atoms, 6 k-points, 7 steps) to 48 s (72 atoms, 6 k-points, 6 steps) on 16 vCPUs (AMD EPYC), summing to 2.8 min.", "r²SCAN single point, 5 runs: from 20 s (36 atoms, 6 k-points, cell with vacuum) to 66 s (48 atoms, 12 k-points, cell with vacuum) on 4 vCPUs, summing to 2.9 min.", "r²SCAN single point, 8 runs: from 19 s (48 atoms, 6 k-points, cell with vacuum) to 3.6 min (60 atoms, 70 k-points, cell with vacuum) on 16 vCPUs (AMD EPYC), summing to 8.7 min.", "r²SCAN single point with band energies, 2 runs (12 k-points, cell with vacuum): 85 s (60 atoms, bands at 22 k-points) and 96 s (72 atoms, bands at 18 k-points) on 16 vCPUs (AMD EPYC).", "r²SCAN single point with band energies, 2 runs (12 atoms, bands at 1 k-point): 6 s (32 k-points) and 7 s (36 k-points) on 4 vCPUs (AMD EPYC).", "HSE06 single point with band energies (12 atoms, 36 k-points, bands at 2 k-points): 21 s on 16 vCPUs (AMD EPYC).", "HSE06 single point, 2 runs (6 k-points, cell with vacuum): 12 min (36 atoms) and 16 min (48 atoms) on 16 vCPUs (AMD EPYC).", "Together these used 17 vCPU-hours.", "These runs were for 4 cuts of its faces together."]}}